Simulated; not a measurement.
{"series": "Mg adatoms on faces of Al", "what_changes": "the face", "about": "These values are gathered from the members' own records, and the series may have further members that aren't given here. A pair of members is compared in the methods that have both. The methods disagree on it if two put it in opposite orders, each by more than any stated margin, and it's otherwise too close to tell if one is within that margin. Signs are counted likewise. A percentage is null where the mean size is within the margin. Agreement between methods doesn't show that they're right.", "quantities": [{"quantity": "barrier for hopping, in the easiest direction, in eV", "methods_and_checks": ["Plane-wave PAW in the DFT code. Sites and paths were searched on a learned potential that was corrected to each member's first method, and were converged in every semilocal one, while any hybrid's values are single points. A barrier for hopping is the highest saddle on the lowest route that was found from the adatom's lowest site to a copy of it, less that site's energy. On flat faces, mostly of metals, r²SCAN+rVV10's barriers have a median error of 26% against 87 measurements, which misses our mark of 20%."], "members": [{"member": "Al(100)", "r²SCAN+rVV10": 0.452, "PBEsol": 0.447, "RPBE": 0.43}, {"member": "Al(110)", "r²SCAN+rVV10": 0.339, "PBEsol": 0.298, "RPBE": 0.3}, {"member": "Al(111)", "r²SCAN+rVV10": 0.032, "PBEsol": 0.025, "RPBE": 0.027}], "agreement": {"margin": 0.02, "all methods": {"on_each_member's_sign": {"agree": 3, "disagree": 0}, "on_each_pair's_order": {"agree": 3, "disagree": 0}}, "PBEsol against r²SCAN+rVV10": {"on_each_member's_sign": {"agree": 3, "disagree": 0}, "on_each_pair's_order": {"agree": 3, "disagree": 0}, "mean_difference": -0.0177, "mean_absolute_difference_as_percent_of_the_mean_size": 6.4, "mean_absolute_difference_in_changes_between_members_as_percent_of_their_mean_size": 8.6}, "RPBE against r²SCAN+rVV10": {"on_each_member's_sign": {"agree": 3, "disagree": 0}, "on_each_pair's_order": {"agree": 3, "disagree": 0}, "mean_difference": -0.022, "mean_absolute_difference_as_percent_of_the_mean_size": 8.0, "mean_absolute_difference_in_changes_between_members_as_percent_of_their_mean_size": 8.1}}}, {"quantity": "barrier for exchange with a surface atom, in eV", "methods_and_checks": ["Plane-wave PAW in the DFT code. Sites and paths were searched on a learned potential that was corrected to each member's first method, and were converged in every semilocal one, while any hybrid's values are single points. In an exchange the adatom takes a surface atom's place, and that atom becomes the adatom. On flat faces, mostly of metals, r²SCAN+rVV10's barriers have a median error of 26% against 87 measurements, which misses our mark of 20%."], "members": [{"member": "Al(100)", "r²SCAN+rVV10": 0.369, "PBEsol": 0.35, "RPBE": 0.231}, {"member": "Al(110)", "r²SCAN+rVV10": 0.344, "PBEsol": 0.276, "RPBE": 0.26}], "agreement": {"margin": 0.02, "all methods": {"on_each_member's_sign": {"agree": 2, "disagree": 0}, "on_each_pair's_order": {"agree": 0, "disagree": 1}}, "PBEsol against r²SCAN+rVV10": {"on_each_member's_sign": {"agree": 2, "disagree": 0}, "on_each_pair's_order": {"agree": 1, "disagree": 0}, "mean_difference": -0.0435, "mean_absolute_difference_as_percent_of_the_mean_size": 12.2, "mean_absolute_difference_in_changes_between_members_as_percent_of_their_mean_size": 196.0}, "RPBE against r²SCAN+rVV10": {"on_each_member's_sign": {"agree": 2, "disagree": 0}, "on_each_pair's_order": {"agree": 0, "disagree": 1}, "mean_difference": -0.111, "mean_absolute_difference_as_percent_of_the_mean_size": 31.1, "mean_absolute_difference_in_changes_between_members_as_percent_of_their_mean_size": 216.0}}}, {"quantity": "adsorption energy, in eV", "methods_and_checks": ["Plane-wave PAW in the DFT code. Sites and paths were searched on a learned potential that was corrected to each member's first method, and were converged in every semilocal one, while any hybrid's values are single points. An adsorption energy is from the clean slab and the free atom, and is negative where the atom binds. Against 26 measured adsorption energies of metal atoms, nearly all on metals, r²SCAN+rVV10's median error is 26% (0.53 eV; always guessing the measured median gives 15%), and it binds too strongly in 21. That misses our mark of 10%."], "members": [{"member": "Al(100)", "r²SCAN+rVV10": -1.487, "PBEsol": -1.452, "RPBE": -1.095}, {"member": "Al(110)", "r²SCAN+rVV10": -1.81, "PBEsol": -1.733, "RPBE": -1.332}, {"member": "Al(111)", "r²SCAN+rVV10": -1.232, "PBEsol": -1.203, "RPBE": -0.816}], "agreement": {"margin": 0.02, "all methods": {"on_each_member's_sign": {"agree": 3, "disagree": 0}, "on_each_pair's_order": {"agree": 3, "disagree": 0}}, "PBEsol against r²SCAN+rVV10": {"on_each_member's_sign": {"agree": 3, "disagree": 0}, "on_each_pair's_order": {"agree": 3, "disagree": 0}, "mean_difference": 0.047, "mean_absolute_difference_as_percent_of_the_mean_size": 3.1, "mean_absolute_difference_in_changes_between_members_as_percent_of_their_mean_size": 8.3}, "RPBE against r²SCAN+rVV10": {"on_each_member's_sign": {"agree": 3, "disagree": 0}, "on_each_pair's_order": {"agree": 3, "disagree": 0}, "mean_difference": 0.429, "mean_absolute_difference_as_percent_of_the_mean_size": 28.4, "mean_absolute_difference_in_changes_between_members_as_percent_of_their_mean_size": 14.9}}}]}